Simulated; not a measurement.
{"formula": "KPtF6", "space_group": "R-3", "property": "magnetic ground state among collinear orders", "method": {"name": "r²SCAN", "program": "dft", "known_error": "On oxides and halides that come out as metals without a U in our tests, it told rightly whether a magnet has a net moment or is an antiferromagnet in 25 of 44, and gave moments to 32 of 38 that have no magnetic order. Its competing phases and elements may have used one too. Put on one zero, their energies agreed within 0.13 meV per atom in nine of ten, but about one magnetic run in fifty ended in another state."}, "notes": ["The moments are spins alone, and a site's is that within a sphere whose radius is about 0.4 of its atom's shortest bond.", "The values with spin–orbit coupling rest on a further run, with no atom moved and the spins started along c. All the others leave it out.", "The ground state's two gaps alone don't show whether spin–orbit coupling has inverted the bands.", "Without a U, r²SCAN can turn an insulating oxide or halide with moments into a metal.", "The magnetic orders were compared without spin–orbit coupling, which is strong on Pt, and can change which is lowest.", "r²SCAN can give a metal moments that are too large, or that the real one lacks, and can choose the wrong order."], "caution": "Some of these results are doubtful; see the notes after them.", "values": {"magnetic_order": "ferromagnetic", "kind_of_order_is_decided_in_this_method": false, "net_moment_μB_per_formula_unit": 1.0, "magnetisation_T": 0.1, "site_moments_μB": {"Pt": 0.36, "F": 0.08}, "spin_polarisation_at_fermi_level_percent": -100, "whole_band_gap_of_the_insulating_spin_eV": 3.61, "with_spin_orbit": {"sizes_of_spin_moments_μB": {"Pt": 0.26}, "net_spin_moment_μB_per_formula_unit": 0.67}, "without_it_on_the_same_k_points": {"sizes_of_spin_moments_μB": {"Pt": 0.36}, "net_spin_moment_μB_per_formula_unit": 1.0}, "list_of_orders": [{"order": "parallel spins", "energy_meV_per_magnetic_atom": 0}, {"order": "spins opposed in 1/3 of the Pt–Pt pairs at 4.91 Å and 2/3 at 6.47 Å", "energy_meV_per_magnetic_atom": 12.9}, {"order": "spins opposed in 1/3 of the Pt–Pt pairs at 4.91 Å and 1/3 at 6.47 Å", "energy_meV_per_magnetic_atom": 13.9}, {"order": "spins opposed in 2/3 of the Pt–Pt pairs at 4.91 Å and 2/3 at 6.47 Å", "energy_meV_per_magnetic_atom": 16.0}]}, "structure": {"cell": {"a": 7.391, "c": 7.287}, "sites": [["K", "3a", 0, 0, 0], ["Pt", "3b", 0, 0, 0.5], ["F", "18f", 0.0599, 0.2301, 0.6545]], "relaxed_in": "r²SCAN", "starting_structure": "a calculated one from the Materials Cloud three-dimensional crystals database, as copied in the data set Massive Atomic Diversity"}, "ground_state": {"method": "r²SCAN", "program": "dft", "energy_above_hull_meV_per_atom": 0}, "notes_on_the_results": {"notes": ["By their coarse meshes of k-points, the list's energies can be several meV off.", "The polarisation is averaged over about 0.1 eV, and is negative since it favours the minority spin.", "In a separate calculation of its elastic constants at 0 K, a strain lowered the structure's energy, so it came out mechanically unstable. These values are for it undistorted.", "The magnetic order is undecided, since the lowest states are too close to rank with confidence. One of them has opposed spins and no net moment, and the values are for another.", "This is the lowest state found from eight collinear starts. The list's distances and energies, per Pt, are from rougher runs with fewer k-points, on the structure relaxed from parallel spins. With the two compared states relaxed and with the full k-points, the best other state lies 2.3 meV per Pt higher. The list leaves out the state without moments, which lies at +96.", "The Pt ions lie on a symmetry axis and, by a rough count from the net moment, may have their d level partly filled. Uniform strains that split it led to no clearly lower state, but no run started from a Jahn–Teller distortion that alternates from ion to ion. So r²SCAN could have missed a gap that needs such a distortion, or an order of the orbitals or charges.", "It is a half-metal, with its gap in the majority spin."]}}